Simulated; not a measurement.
{"formula": "Mg0.938V0.062S", "space_group": "Fm-3m", "property": "random alloy", "of": {"alloy": "Mg1-xVxS", "x": 0.062}, "method": {"name": "r²SCAN on a special quasirandom cell of 64 atoms, at 0 K and without the entropy of mixing; the gap is HSE06's without spin–orbit coupling, from that cell's highest filled level to its lowest empty one", "program": "The DFT code, and icet 4.0 for the arrangement", "known_error": "In our tests on 44 magnetic insulators of 3d metals, HSE06 missed the measured gap, mostly an edge of absorption, by 0.7 eV on average, and was usually too wide."}, "notes": ["The gap is that of one small arrangement, whose outermost levels may lie on a few atoms, so it can differ in a larger cell.", "In our tests two codes' mixing energies differed by up to 1.3 meV per atom, which here would be 0.04 eV in the interaction parameter.", "The cell's spins were started in the antiferromagnetic order that was found for VS. No other start was tried, so a lower state may exist, and a real alloy's spins may be disordered. The mixing energy is taken from each end member's own lowest state, which for MgS has no moments.", "Without a U, r²SCAN's gap in a compound with moments on an open d shell can be several times too narrow, or missing.", "r²SCAN can choose the wrong magnetic order for an end member, or give one to a crystal that really has none.", "The cell holds only 2 V atoms, so it is a rough stand-in for a random alloy.", "The distances are means over each shared site's 6 nearest atoms.", "The formation energy is relative to hcp Mg, bcc V and orthorhombic S₈."], "values": {"band_gap_eV": 3.04, "mixing_energy_meV_per_atom": 1.3, "interaction_parameter_eV_per_shared_site": 0.043, "formation_energy_eV_per_atom": -1.646, "net_spin_moment_μB_per_atom": 0.0, "mean_sizes_of_spin_moments_in_atomic_spheres_μB": {"V": 2.44}, "density_g_per_cm3": 2.75, "volume_Å3_per_atom": 17.52, "volume_above_vegards_law_percent": 0.1, "mean_nearest_neighbour_distances_Å": {"Mg–S": 2.6, "V–S": 2.57}}, "structure": {"cell": {"a": 5.194}, "sites": [[{"Mg": 0.938, "V": 0.062}, "4a", 0, 0, 0], ["S", "4b", 0.5, 0.5, 0.5]], "relaxed_in": "r²SCAN", "starting_structure": "one between the relaxed MgS and VS, both begun in the structure of MgS, which is a measured one from the Crystallography Open Database"}, "ground_state": {"method": "r²SCAN", "program": "dft", "energy_above_hull_meV_per_atom": 8}, "notes_on_the_results": {"notes": ["Among measured and predicted phases the hull is of MgS (Fm-3m) and VS (P6_3/mmc), and lies 7 meV per atom below the end members in this structure, from which the mixing energy is taken.", "The structure is the supercell's average, in MgS's symmetry, and the atoms lie up to 0.04 Å from its sites. A learned potential took the relaxation's first steps, and DFT finished it."]}, "run_times": {"this_property": ["r²SCAN single point, 2 runs (2 atoms): 4 s (6×6×6 k-mesh, spin-polarised) and 5 s (1,024 k-points) on 4 vCPUs (Intel Xeon).", "r²SCAN relaxation (2 atoms, 6×6×6 k-mesh, 4 steps): 3 s on 4 vCPUs (Intel Xeon).", "r²SCAN single point with band energies, 3 runs (2 atoms, 6×6×6 k-mesh): from 3 s (bands at 18 k-points) to 4 s (bands at 68 k-points) on 4 vCPUs (Intel Xeon), summing to 10 s.", "The learned potential PET-OMat, first guess at the structure, which DFT may not use (2 atoms): 11 s on 4 vCPUs (AMD EPYC).", "r²SCAN single point, 22 runs: from 3 s (2 atoms, 7×7×7 k-mesh, light settings) to 29 s (8 atoms, 432 k-points, spin-polarised) on 4 vCPUs, summing to 3.0 min.", "r²SCAN single point (64 atoms, 36 k-points, spin-polarised): 2.2 min on 16 vCPUs (Intel Xeon).", "r²SCAN relaxation, 4 runs (spin-polarised): from 6 s (2 atoms, 6×6×6 k-mesh, 4 steps) to 19 s (2 atoms, 14×14×14 k-mesh, 5 steps) on 4 vCPUs, summing to 41 s.", "r²SCAN relaxation, 2 runs (spin-polarised): 15 s (8 atoms, 140 k-points, 7 steps) and 2.1 min (64 atoms, 16 k-points, 5 steps) on 16 vCPUs (Intel Xeon).", "r²SCAN single point with band energies, 4 runs (spin-polarised): from 10 s (8 atoms, 432 k-points, bands at 42 k-points) to 5.9 min (64 atoms, 36 k-points, bands at 44 k-points) on 16 vCPUs (Intel Xeon), summing to 11 min.", "r²SCAN single point with band energies (8 atoms, 432 k-points, bands at 10 k-points, spin-polarised): 31 s on 4 vCPUs (Intel Xeon).", "The learned potential PET-OMat, relaxations of the shaken end members, with the choice of their supercell (64 atoms): 65 s on 4 vCPUs (Intel Xeon).", "icet and the learned potential PET-OMat, search for a special quasirandom structure, and its relaxation to start DFT from (64 atoms): 22 s on 4 vCPUs (Intel Xeon).", "HSE06 single point with band energies (64 atoms, 4 k-points, bands at 3 k-points, spin-polarised): 2.1 min on 32 vCPUs (Intel Xeon).", "Together these used 5.6 vCPU-hours.", "Its runs, timed or not, include those on its pure end members."]}}